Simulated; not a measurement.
{"formula": "YMg2Zn", "space_group": "F-43m", "property": "relaxed structure and formation energy", "method": {"name": "r²SCAN", "program": "dft", "known_error": "On alloys and other crystals with few anions or none in our tests, it missed measured formation enthalpies by 0.05 eV per atom and volumes by 1.5% on average. Its competing phases and elements may have used any of our builds. Put on one zero, their energies agreed within 0.13 meV per atom in nine of ten, but about one magnetic run in fifty ended in another state."}, "notes": ["A learned potential took the relaxation's first steps, and DFT finished it. No distortion of lower symmetry was looked for, except any that an order of spins or orbitals brings, so the crystal may be unstable against one.", "The hull is built from a list of measured and predicted phases of these elements, in the same method. Most of those were relaxed by a learned potential and then loosely by DFT, which in a few left the potential's cell as it was.", "In our tests the cohesive energies of 22 transition metals missed by 0.4 eV per atom on average, and a compound carries its elements' errors in proportion.", "The states at the Fermi level are averaged over about 0.1 eV.", "A label such as Mg1 counts that element's sites, in the structure's order.", "The formation energy is relative to hcp Y (ferromagnetic in r²SCAN, unlike the real metal; the moments lower that metal by about 40 meV per Y atom), hcp Mg and hcp Zn.", "Our list of phases has no other structure of this formula, so none was compared."], "structure": {"cell": {"a": 7.024}, "sites": [["Y", "4a", 0, 0, 0], ["Mg", "4b", 0.5, 0.5, 0.5], ["Mg", "4c", 0.25, 0.25, 0.25], ["Zn", "4d", 0.75, 0.75, 0.75]], "relaxed_in": "r²SCAN", "before_relaxation": {"source": "a calculated one from the Open Quantum Materials Database", "space_group": "F-43m", "cell": {"a": 7.037}, "sites": [["Y", "4a", 0, 0, 0], ["Mg", "4b", 0.5, 0.5, 0.5], ["Mg", "4c", 0.25, 0.25, 0.25], ["Zn", "4d", 0.75, 0.75, 0.75]]}}, "values": {"formation_energy_eV_per_atom": -0.191, "energy_above_hull_meV_per_atom": 53, "cohesive_energy_eV_per_atom": 2.44, "band_gap_eV": 0.0, "states_at_fermi_level_per_eV_per_atom": 0.39, "unenhanced_sommerfeld_coefficient_mJ_per_K2_per_mol_of_atoms": 0.93, "density_g_per_cm3": 3.89, "volume_Å3_per_atom": 21.66, "magnetic_order": "none", "dimensions_of_bonding": 3, "is_polar": false, "nearest_neighbours_Å": {"Mg–Mg": 3.04, "Y–Mg": 3.04, "Y–Zn": 3.04}, "neighbours": {"Y": "10 Mg (4 at 3.04 and 6 at 3.51 Å) and 4 Zn at 3.04 Å", "Mg1": "4 Mg at 3.04 Å, 4 Zn at 3.04 Å and 6 Y at 3.51 Å", "Mg2": "4 Mg at 3.04 Å, 4 Y at 3.04 Å and 6 Zn at 3.51 Å", "Zn": "4 Y at 3.04 Å and 10 Mg (4 at 3.04 and 6 at 3.51 Å)"}, "lowest_mixture_of_other_formulas": [{"formula": "Y5Mg13Zn5", "space_group": "Cmcm", "share_of_atoms": 0.719, "formation_energy_eV_per_atom": -0.215, "structure_is_by_analogy": true}, {"formula": "YMgZn", "space_group": "P-62m", "share_of_atoms": 0.281, "formation_energy_eV_per_atom": -0.317, "structure_is_from": "the Materials Project"}], "energy_above_that_mixture_meV_per_atom": 53}, "notes_on_the_results": {"notes": ["No lower state came from starting with parallel or opposed spins."]}, "run_times": {"relaxation_and_ground_state": ["The learned potential PET-MAD, first guess at the structure, which DFT may not use (4 atoms): 13 s on 4 vCPUs (AMD EPYC).", "r²SCAN single point, 9 runs: from 4 s (4 atoms, 432 k-points, light settings) to 15 s (8 atoms, 256 k-points, spin-polarised, light settings) on 4 vCPUs (Intel Xeon), summing to 71 s.", "r²SCAN relaxation, 2 runs (4 atoms, 4 steps): 6 s (432 k-points) and 21 s (14×14×14 k-mesh) on 4 vCPUs (Intel Xeon).", "r²SCAN single point with band energies (4 atoms, 8×8×8 k-mesh, bands at 96 k-points): 9 s on 4 vCPUs (Intel Xeon).", "Together these used 8.0 vCPU-minutes."]}}